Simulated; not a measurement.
{"step": "CH2C(CH2)NC* → CH2CCH2* + CN*", "face": "NiSi(111)", "about": "Part of a network of reactions for the thermal atomic layer deposition of NiSi on itself. The slab was cut from the crystal at rev-vdW-DF2's lattice (a = 5.156, b = 3.364, c = 5.600 Å), and is 8.2 Å thick, with its lowest 57% of atoms held and Ni and Si outermost. In rev-vdW-DF2 it had the lowest surface energy, by only 1 to 3%, of 39 endings of 9 low-index faces that aren't polar, each in its smallest cell, at chemical potentials midway between those of the film's equilibria with its two neighbouring solids. In rev-vdW-DF2's tests of this slab with Cl, CO and an adatom, a finer k-mesh than the energies' moved an energy of adsorption by up to 0.01 eV (0.8%), a wider cell (where the site was the same) by 0.009 eV (0.7%), and more held layers by 0.03 eV (2.3%), where the percentages are of those energies' mean size.", "method": "Plane-wave PAW DFT in our DFT code. rev-vdW-DF2 made the structures and vibrations, from starts that learned potentials proposed, and r²SCAN+rVV10, optB88-vdW and RPBE are single points on those structures. optB88-vdW is close kin to rev-vdW-DF2, so their agreement shows little, and RPBE has no dispersion, so it binds large fragments too weakly. A star marks what is adsorbed. Each fragment is alone in its cell on a clean face, where a film that grows is crowded and rough. Energies are electronic, with no zero-point energy unless they say so. The slab is Ni42Si48, with its lowest 51 atoms held, in a cell of 1.16 nm² by 25 Å, with a dipole correction. Its k-mesh is 2×2 shifted for structures and 3×3 shifted for energies, which are extrapolated from a Gaussian smearing of 0.2 eV. Each energy had a search for lower electronic states. rev-vdW-DF2's also tested for a magnet, and the other methods have spin only where it found one. Wavenumbers are with the slab held still, so by the reduced mass the stretch of a bond to one of its atoms is too low, by up to about half where that atom is much the lighter. Reactants and products are each at their lowest found, and apart, from runs that aren't among those timed here. Atoms count as bonded within 1.22 times the sum of their covalent radii plus 0.1 Å, and hollows of different stacking aren't told apart.", "search": "The learned potential PET-MAD began 18 scans and 40 guesses with the bonds half made, and refined the lowest, which it also tried at 24 other places. Another learned potential climbed from 32 copies of the lowest tops. DFT tried 2 of the lowest paths, and a lower one may exist. Moves between sites and conformers are taken to be faster than the step. One calculator jumped between all these structures, which is the likely cause of any warning on its trajectory's energy.", "known_errors": ["Against 15 barriers of small molecules on Ru, Rh, Ir and NiAl, derived from measurements (three are those of functionals that match molecular beams, one of them RPBE), the mean absolute error was 0.41 eV (46% of the mean size) in rev-vdW-DF2, 0.50 (55%) in r²SCAN+rVV10, 0.35 (39%) in optB88-vdW and 0.16 (18%) in RPBE. On average rev-vdW-DF2 put the 7 from the gas 0.56 eV (77%) too low, the 5 splittings on the surface 0.29 eV (31%) too low and the 3 recombinations 0.28 eV (22%) too high. In rev-vdW-DF2, 29 differences between them of over 0.2 eV (0.87 on average) were 58% off, and 86% had the right sign. So rev-vdW-DF2 missed our pass mark (0.2 eV and 25%, with differences under 50% off and 85% right in sign). RPBE met it. Trends between faces are barely tested. No measured case had a halogen, a precursor or a large ligand, or was on Mo or a silicide.", "A random 162 steps were searched again on PET-MAD alone, about three times as hard and from another seed. In rev-vdW-DF2 its top was over 0.1 eV lower (about 14% of a typical barrier) in 24, and that much higher in 11. Only 10 of the lower ones were converged saddles that lead to the products, and those were at most 0.5 eV lower.", "As a test of the program alone, VASP made r²SCAN+rVV10 single points on the same structures for 1099 steps of smaller fragments without spin. Its barriers differed from our DFT code's by a mean 0.004 eV (0.6% of their mean size), and by at most 0.03."], "outcome": "The top is a saddle that was converged on DFT's forces, with a negative curvature along its mode. DFT relaxations from its two sides gave the structures before and after it. Those could stop at 0.05 eV/Å, so either may be a shelf and no true minimum.", "top_above_the_reactants_eV": {"rev-vdW-DF2": 0.86, "r²SCAN+rVV10": 0.88, "optB88-vdW": 0.81, "RPBE": 0.65, "range": "0.23 eV, 29% of their mean size (0.07 eV without RPBE)"}, "reaction_energy_eV": {"rev-vdW-DF2": -0.4, "r²SCAN+rVV10": -0.51, "optB88-vdW": -0.4, "RPBE": -0.38, "range": "0.13 eV, 31% of their mean size (0.11 eV without RPBE)", "signs": "agree"}, "rates": {"about": "By transition-state theory, at kT/h over the highest in free energy of the top and the two sides, with no tunnelling, diffusion or count of equivalent paths. Where two fragments meet, a constant is per site, and is to be multiplied by both coverages. The adsorbate's atoms vibrate harmonically on a rigid slab, with imaginary modes and those under 50 cm⁻¹ raised to that, which understates the entropy of what is loosely bound.", "°C": [200, 300, 400], "forward": {"rev-vdW-DF2_zero_point_change_to_the_top_eV": -0.08, "rev-vdW-DF2_prefactor_over_the_top_at_300_°C_per_s": "2.7e+13", "log10_rate_constant_per_s": {"rev-vdW-DF2": [5.0, 6.5, 7.6], "r²SCAN+rVV10": [4.7, 6.3, 7.5], "optB88-vdW": [5.5, 7.0, 8.0], "RPBE": [7.2, 8.4, 9.2], "range": [2.5, 2.1, 1.7], "range_without_RPBE": [0.8, 0.7, 0.5]}}, "backward": {"rev-vdW-DF2_zero_point_change_to_the_top_eV": -0.02, "rev-vdW-DF2_prefactor_over_the_top_at_300_°C_per_s": "2.2e+13", "log10_rate_constant_per_s": {"rev-vdW-DF2": [0.0, 2.4, 4.1], "r²SCAN+rVV10": [-1.4, 1.2, 3.1], "optB88-vdW": [0.5, 2.8, 4.4], "RPBE": [2.5, 4.4, 5.8], "range": [3.9, 3.2, 2.7], "range_without_RPBE": [1.9, 1.6, 1.3]}}}, "in_rev-vdW-DF2": {"apart": {"CH2C(CH2)NC*": "C to 1 Ni and 2 Si; N to 1 Si; C to 1 Si (×2)", "CH2CCH2*": "C to 1 Si (×3)", "CN*": "C to 1 Ni and 2 Si; N to 2 Si"}, "along_the_path": {"before": {"eV_against_the_top_on_the_structures_mesh": -0.22, "parting_N2–C3_Å": 1.52, "bonded": "C to 1 Ni; C to 1 Si (×3)"}, "top": {"eV_against_the_top_on_the_structures_mesh": 0.0, "parting_N2–C3_Å": 1.99, "bonded": "C to 1 Ni; C to 1 Si (×3)"}, "after": {"eV_against_the_top_on_the_structures_mesh": -0.77, "parting_N2–C3_Å": 5.27, "bonded": "C to 1 Ni and 1 Si; N to 1 Si; C to 1 Si (×3)"}}, "at_the_top": {"bonds_to_the_slab_Å": {"C1–Ni(s)": [1.85], "C3–Si(s)": [1.95], "C4–Si(s)": [2.0], "C7–Si(s)": [1.96]}, "own_bonds_Å": {"C1–N2": 1.19, "C3–C4": 1.47, "C4–H5": 1.1, "C4–H6": 1.1, "C3–C7": 1.48, "C7–H8": 1.1, "C7–H9": 1.1}, "bader_charge_e": -1.9, "bader_charges_e": {"C1": 0.66, "N2": -1.18, "C3": -0.46, "C4": -0.54, "H5": 0.05, "H6": 0.04, "C7": -0.56, "H8": 0.05, "H9": 0.04}, "work_function_eV": {"clean": 4.92, "with_it": 4.86}, "d_band_centre_of_the_bonded_atoms_when_clean_eV": -2.02, "largest_move_of_a_slab_atom_Å": 0.43, "wavenumbers_cm-1": "294i 130 180 247 298 319 357 389 416 470 491 596 717 745 909 974 1030 1048 1171 1184 1384 1404 1931 2951 2958 3018 3022", "structure_Å": "C1 0.00 0.00 1.68; N2 0.64 -0.60 2.49; C3 2.04 -1.42 1.34; C4 2.12 -2.87 1.57; H5 1.13 -3.34 1.67; H6 2.77 -3.16 2.41; C7 3.25 -0.62 1.67; H8 3.02 0.44 1.81; H9 3.79 -1.01 2.54; Ni(s) -0.47 0.49 -0.04; Si(s) 1.17 -1.08 -0.38; Si(s) 2.89 -3.52 -0.15; Si(s) 4.31 -0.65 0.02"}}, "run_times": ["a search for a fragment's poses with the learned potential PET-MAD (99 atoms): 763 s on 16 vCPUs (AMD EPYC).", "a search for a step's saddles with the learned potential PET-MAD (99 atoms): 789 s on 16 vCPUs (Intel Xeon).", "rev-vdW-DF2 search for a saddle and its ends in our DFT code, with the learned potential PET-MAD choosing the steps (99 atoms): 1,271 s on 16 vCPUs (Intel Xeon).", "rev-vdW-DF2 relaxation of a slab in our DFT code (90 atoms): 40 s on 16 vCPUs (AMD EPYC).", "rev-vdW-DF2 single point on a slab in our DFT code, with a search for lower electronic states, 3 runs (90 to 99 atoms): 27 to 362 s each on 16 vCPUs (AMD EPYC).", "r²SCAN+rVV10 single point on a slab in our DFT code, with a search for lower electronic states, 2 runs (90 to 99 atoms): 126 to 303 s each on 16 vCPUs (AMD EPYC, Intel Xeon).", "optB88-vdW single point on a slab in our DFT code, with a search for lower electronic states, 2 runs (90 to 99 atoms): 44 to 112 s each on 16 vCPUs (AMD EPYC, Intel Xeon).", "RPBE single point on a slab in our DFT code, with a search for lower electronic states, 2 runs (90 to 99 atoms): 29 to 43 s each on 16 vCPUs (AMD EPYC).", "searches for saddles and their ends with a learned potential, and not DFT (99 atoms): 43 s on one shared H100.", "rev-vdW-DF2 force constants of an adsorbate by finite differences in our DFT code, 2 runs (99 atoms): 564 to 660 s each on 16 vCPUs (Intel Xeon)."]}